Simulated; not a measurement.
{"title": "Oxidant's insertion, on α-cristobalite SiO₂(101) with 4.9 single silanols per nm²: first SiH(NMe₂)₃ binds at O–H and loses NMe₂ as HNMe₂; and in this step O₃ enters the grafted atom's bond to H", "sort": "oxidant's insertion", "process": "Steps of this sort occur in a co-reactant's half-cycle of atomic layer deposition. These molecules and this surface are one of many combinations that were calculated for comparison, and need not be a working process.", "equation": "O–SiH(NMe₂)₂* + O₃ → O–Si(NMe₂)₂(OOOH)*", "notation": "A star marks what is bound to the surface. The atoms before a grafted atom count the surface's hydrogens that its ligands have taken, and it may be bonded to more. NMe₂ is dimethylamido.", "surface": "α-cristobalite SiO₂(101) with 4.9 single silanols per nm², carrying the product of O–H* + SiH(NMe₂)₃ → O–SiH(NMe₂)₂* + HNMe₂. Its Si atom is bonded to one O of the face's own", "molecules": ["SiH(NMe₂)₃, tris(dimethylamino)silane (3DMAS)", "O₃, ozone"], "series": [{"series": "on α-cristobalite SiO₂(101) with 4.9 single silanols per nm²: first Si(NMe₂)₃L binds at O–H and loses NMe₂ as HNMe₂; and in this step O₃ enters the grafted atom's bond to L", "what_changes": "the ligand L", "here": "H"}, {"series": "on α-cristobalite SiO₂(101) with 4.9 single silanols per nm²: first a precursor of Si binds at O–H and loses NMe₂ as HNMe₂; and in this step O₃ enters the grafted atom's bond to H", "what_changes": "the rest of the precursor", "here": "SiH(NMe₂)₃"}], "method": {"slab": "The slab was cut from the bulk crystal, with two sheets of tetrahedra. Its lowest layers are held at the bulk's places, and their cut bonds are capped with H. Its top was annealed with the learned potential PET-MAD-S 1.6, and r²SCAN+rVV10 then chose among several forms. The cell has r²SCAN+rVV10's own lattice constants. For this record DFT relaxed all but the 40 held atoms of the slab's 131 (Si₃₃C₄H₂₈N₂O₆₄), in a periodic cell of 12.86 by 12.86 Å at 99° (1.63 nm²) that is 27.5 Å high.", "dft": "Plane-wave PAW DFT in our DFT code, with a cutoff of 540 eV (around which the plane waves fade out), the Γ point alone, Gaussian smearing of 0.01 eV and a dipole correction. Each gas is one molecule in a box, at the same cutoff. Structures were converged on r²SCAN+rVV10's own forces, to 0.03 eV/Å unless a doubt says otherwise, by our optimiser, in which a learned potential only chooses the next point. Each energy is then a single point with a search for lower electronic states, magnetic ones included. The values in HSE06-D3(BJ), rev-vdW-DF2, RPBE and ωB97M-V are such single points on r²SCAN+rVV10's structures, and not those methods' own minima or saddles. RPBE has no dispersion term, so can put a state that dispersion binds, as it does a large adsorbed molecule, far too high.", "search": "Paths were searched with the potential PET-MAD (PET-MAD-S 1.6, learned from r²SCAN without spin), with D3(BJ) added. From 1 choice of reacting atoms it relaxed 224 poses with the bonds half made, tried to climb from 36 of them to saddles, and drove the bonds from 20 other starts, and found 8 paths, repeats included. A second learned potential made 157 further searches for saddles and relaxed 200 poses of the adsorbed gas. The path that is given began as the second potential's proposal. 7 of the lowest paths were then tried in DFT. The record gives one that runs downhill from the gas if there is one, and otherwise the lowest, preferring those without side reactions. Each saddle has a negative curvature in DFT, and was followed down on both sides. A lower path, or another reaction altogether, may exist. Any barrier between the gas and the path's start wasn't searched for in DFT.", "clusters": "A value “on a cluster” is the slab's in ωB97M-V, plus the named method's less ωB97M-V's on H6N2O4Si, which is cut from each structure around the reacting atoms, with H on its 5 cut bonds. A gas is its own cluster. Those runs are our DFT code's, all-electron and scalar-relativistic, with the functionals in x2c-TZVPPall with added diffuse functions, and with no counterpoise correction. CCSD(T) is on restricted Hartree–Fock orbitals, with a frozen core and frozen natural orbitals, in x2c-TZVPPall, and MP2 adds the step to x2c-QZVPPall with diffuse functions, without extrapolating. Whatever the cluster leaves out, such as most of a molecule's binding by dispersion, stays the hybrid's.", "zero_point_terms": "They are harmonic, from the vibrations of 8 atoms at and around the reacting bonds, with all the others held. Each is for r²SCAN+rVV10's own states, and needn't suit a method whose value is between others."}, "known_errors": ["This sort of step hasn't been checked against measurements. Where 17 of our saddles' energies from the gas were set against experiments, mostly for small molecules on silicon and metals, r²SCAN+rVV10 was off by 0.38 eV on average (70% of their mean size), and too low in 16. On the same structures the error was 0.30 eV (55%) in rev-vdW-DF2, 0.28 eV (51%) in RPBE.", "In 97 random steps of this kind, searched with one potential, a second search with twice the tries found a path more than 0.1 eV lower, or one with no barrier, in 16, where barriers averaged 0.9 eV. Three slower ones hadn't ended, and neither search can find a mechanism that wasn't among its routes.", "On our structures, mostly of non-metals, VASP's single points repeated 133 of r²SCAN+rVV10's barriers to 0.008 eV on average (1% of their mean size), and 159 reaction energies to 0.012 eV (1%). A finer k-mesh moved such values by under 0.01 eV on average (under 1%), and by 0.17 eV at most.", "Energies are electronic ones, extrapolated to no smearing, with no zero-point, thermal or entropy terms and no spin–orbit coupling. They hold for this slab and coverage, and the slab's size wasn't varied for this case."], "doubts": ["Ozone is partly a diradical, which one determinant describes poorly, so its barriers are less sure than the others'.", "Some of these results are doubtful; see the notes after them."], "reacting_bonds": {"site_and_mechanism": "with an end oxygen going to each atom", "bonds_to_form": ["Si112–O132", "H113–O134"], "bonds_to_break": ["Si112–H113"]}, "outcome": "One saddle was found on the path.", "values": [{"quantity": "barrier", "definition": "The energy of the saddle less that of the adsorbed complex. The path itself starts 0.26 eV above the latter, and no barrier between those two was calculated.", "eV": {"r²SCAN+rVV10": 0.44, "CCSD(T) on a cluster": null, "HSE06-D3(BJ)": 0.29, "rev-vdW-DF2": 0.48, "RPBE": 0.21, "ωB97M-V": 0.41}, "agreement": "The slab's 4 methods with dispersion span 0.19 eV, or 43% of r²SCAN+rVV10's value.", "zero_point_term_to_add_eV": {"r²SCAN+rVV10": -0.12}}, {"quantity": "saddle's energy from the gas", "definition": "The energy of the saddle less that of the reactants apart. It's negative where the saddle lies below the gas's level.", "eV": {"r²SCAN+rVV10": -0.21, "CCSD(T) on a cluster": null, "HSE06-D3(BJ)": 0.03, "rev-vdW-DF2": -0.13, "RPBE": 0.16, "ωB97M-V": 0.26}, "agreement": "The slab's 4 methods with dispersion disagree on the sign, and span 0.47 eV, or 224% of r²SCAN+rVV10's value. RPBE, without dispersion, has the opposite sign to r²SCAN+rVV10.", "zero_point_term_to_add_eV": {"r²SCAN+rVV10": -0.07}}, {"quantity": "reverse barrier", "definition": "The energy of the saddle less that of the path's end.", "eV": {"r²SCAN+rVV10": 3.61, "CCSD(T) on a cluster": null, "HSE06-D3(BJ)": 3.76, "rev-vdW-DF2": 3.26, "RPBE": 2.72, "ωB97M-V": 4.31}, "agreement": "The slab's 4 methods with dispersion span 1.05 eV, or 29% of r²SCAN+rVV10's value.", "zero_point_term_to_add_eV": {"r²SCAN+rVV10": -0.25}}, {"quantity": "adsorption energy", "definition": "The energy of the adsorbed complex less that of the reactants apart. It's negative where the gas binds. Only places near the reacting sites were searched.", "eV": {"r²SCAN+rVV10": -0.65, "CCSD(T) on a cluster": null, "HSE06-D3(BJ)": -0.26, "rev-vdW-DF2": -0.61, "RPBE": -0.05, "ωB97M-V": -0.15}, "agreement": "The slab's 4 methods with dispersion agree on the sign, and span 0.50 eV, or 77% of r²SCAN+rVV10's value. RPBE, without dispersion, has the same sign as r²SCAN+rVV10.", "zero_point_term_to_add_eV": {"r²SCAN+rVV10": 0.05}}, {"quantity": "reaction energy", "definition": "The energy of the path's end less that of the reactants apart. It's negative where the step releases energy. The product is the minimum in which this path ends, and may not be the lowest.", "eV": {"r²SCAN+rVV10": -3.82, "CCSD(T) on a cluster": null, "HSE06-D3(BJ)": -3.73, "rev-vdW-DF2": -3.39, "RPBE": -2.56, "ωB97M-V": -4.04}, "agreement": "The slab's 4 methods with dispersion agree on the sign, and span 0.65 eV, or 17% of r²SCAN+rVV10's value. RPBE, without dispersion, has the same sign as r²SCAN+rVV10.", "zero_point_term_to_add_eV": {"r²SCAN+rVV10": 0.18}}, {"quantity": "reaction energy to the lowest product found", "definition": "The same equation's energy, to the lowest product of a separate search over sites and conformers, which a learned potential proposed and DFT relaxed. No path to that product was calculated. This case's series take this value. Its route or site, before it relaxed: with an end oxygen going to each atom. In it Si112 is bonded to O104, O132, N124 and N115; H113 is bonded to O134; O132 is bonded to O133 and Si112; O134 is bonded to H113 and O133.", "eV": {"r²SCAN+rVV10": -3.89, "HSE06-D3(BJ)": -3.83, "rev-vdW-DF2": -3.43, "RPBE": -2.77, "ωB97M-V": -4.13}, "agreement": "The slab's 4 methods with dispersion agree on the sign, and span 0.70 eV, or 18% of r²SCAN+rVV10's value. RPBE, without dispersion, has the same sign as r²SCAN+rVV10."}], "rate_constants": {"about": "log₁₀ of rates in s⁻¹ over one saddle at one site, by harmonic transition-state theory. Each takes its method's energies, and r²SCAN+rVV10's quantum vibrations of the atoms that the zero-point terms cover, with those under 50 cm⁻¹ raised to that. The spread is that of the methods with dispersion. It isn't the whole error, since tunnelling, other paths, anharmonic motion and the other atoms' entropy are left out. None is given where a barrier is too low for the theory, or from a molecule that the method binds by under 3kT. They haven't been checked against measurements, and aren't rates of growth or etching.", "tables": [{"of": "From the gas over the saddle. It's for a free site and an ideal gas at 1 Torr, and holds while adsorbed molecules mostly desorb again. None is given where they would mostly fill the site.", "rates": [{"celsius": 100, "log10_per_second": {"r²SCAN+rVV10": null, "HSE06-D3(BJ)": 2.4, "rev-vdW-DF2": 4.6, "RPBE": 0.6, "ωB97M-V": -0.7}}, {"celsius": 200, "log10_per_second": {"r²SCAN+rVV10": null, "HSE06-D3(BJ)": 2.5, "rev-vdW-DF2": 4.2, "RPBE": 1.1, "ωB97M-V": 0.0}}, {"celsius": 300, "log10_per_second": {"r²SCAN+rVV10": 4.7, "HSE06-D3(BJ)": 2.6, "rev-vdW-DF2": 3.9, "RPBE": 1.4, "ωB97M-V": 0.5}, "spread_in_decades": 4.2}, {"celsius": 400, "log10_per_second": {"r²SCAN+rVV10": 4.5, "HSE06-D3(BJ)": 2.7, "rev-vdW-DF2": 3.8, "RPBE": 1.7, "ωB97M-V": 0.9}, "spread_in_decades": 3.6}]}, {"of": "From the adsorbed complex over the saddle. The molecule can desorb instead, so this doesn't rank gases by how readily they react.", "rates": [{"celsius": 100, "log10_per_second": {"r²SCAN+rVV10": 9.1, "HSE06-D3(BJ)": 11.1, "rev-vdW-DF2": 8.5, "RPBE": null, "ωB97M-V": 9.4}, "spread_in_decades": 2.6}, {"celsius": 200, "log10_per_second": {"r²SCAN+rVV10": 10.1, "HSE06-D3(BJ)": 11.7, "rev-vdW-DF2": 9.7, "RPBE": null, "ωB97M-V": null}}, {"celsius": 300, "log10_per_second": {"r²SCAN+rVV10": 10.8, "HSE06-D3(BJ)": 12.1, "rev-vdW-DF2": 10.4, "RPBE": null, "ωB97M-V": null}}, {"celsius": 400, "log10_per_second": {"r²SCAN+rVV10": 11.3, "HSE06-D3(BJ)": null, "rev-vdW-DF2": 11.0, "RPBE": null, "ωB97M-V": null}}]}, {"of": "Backwards from the path's end over the saddle.", "rates": [{"celsius": 100, "log10_per_second": {"r²SCAN+rVV10": -31.4, "HSE06-D3(BJ)": -33.4, "rev-vdW-DF2": -26.6, "RPBE": -19.4, "ωB97M-V": -40.8}, "spread_in_decades": 14.2}, {"celsius": 200, "log10_per_second": {"r²SCAN+rVV10": -21.6, "HSE06-D3(BJ)": -23.2, "rev-vdW-DF2": -17.9, "RPBE": -12.2, "ωB97M-V": -29.0}, "spread_in_decades": 11.1}, {"celsius": 300, "log10_per_second": {"r²SCAN+rVV10": -15.2, "HSE06-D3(BJ)": -16.5, "rev-vdW-DF2": -12.2, "RPBE": -7.4, "ωB97M-V": -21.4}, "spread_in_decades": 9.2}, {"celsius": 400, "log10_per_second": {"r²SCAN+rVV10": -10.7, "HSE06-D3(BJ)": -11.9, "rev-vdW-DF2": -8.1, "RPBE": -4.1, "ωB97M-V": -16.0}, "spread_in_decades": 7.9}]}]}, "notes": ["CCSD(T) on a cluster gave no energy for the arriving gas, the saddle and the adsorbed complex. A closed shell or a doublet on the cluster can't stand for the slab's spin."], "states": {"about": "All of these are r²SCAN+rVV10's, unless a key names another method. An atom's number is its place in the cell, and a bonded neighbour is any atom within about 1.3 times the sum of the covalent radii, which at a saddle can be a mere contact. Energies count from the surface before the step, with any arriving gas far away. An imaginary wavenumber is from DFT's curvature along a direction that the optimiser's model gave, so its size is a lower limit. Stiff vibrations are the harmonic ones above 1300 cm⁻¹, of the atoms around the reacting bonds alone. Atoms' moments are Hirshfeld's. A slab's gap and edges are those of the whole thin slab at its k-points, surface states and underside included, so they aren't the material's own. Where a molecule has no bound empty level, its LUMO is a state of its box. The dipole is the whole cell's, and is positive where its positive end is on top.", "in_order": [{"state": "the surface before the step", "is": "a minimum", "lengths_Å": {"Si112–H113": 1.48}, "stiff_vibrations_per_cm": [2229], "bonded_neighbours_Å": {"Si112": "H113 1.48, O104 1.63, N124 1.69, N115 1.76", "H113": "Si112 1.48"}, "bader_charges_e": {"Si112": 3.15, "H113": -0.71}, "gap_eV": {"r²SCAN+rVV10": 4.43, "HSE06-D3(BJ)": 5.27}, "band_edges_from_the_vacuum_eV": {"r²SCAN+rVV10": {"highest_filled": -5.44, "lowest_empty": -1.01}, "HSE06-D3(BJ)": {"highest_filled": -6.13, "lowest_empty": -0.86}}, "dipole_e_Å": 0.44}, {"state": "the arriving gas", "is": "a molecule of O₃", "bonded_neighbours_Å": {"O132": "O133 1.27", "O134": "O133 1.27"}, "bader_charges_e": {"O132": -0.1, "O134": -0.1}, "moments_muB": {"molecule": 0.0, "O132": 0.34, "O134": -0.34}, "homo_lumo_gap_eV": {"r²SCAN+rVV10": 2.37, "HSE06-D3(BJ)": 4.42}}, {"state": "the adsorbed complex", "is": "a minimum off the path, the lowest that was found with the gas whole, which may lie at another site", "energy_eV": -0.65, "lengths_Å": {"O134–H102": 1.77, "O132–N124": 2.32}, "stiff_vibrations_per_cm": [2256], "bonded_neighbours_Å": {"H102": "O99 0.98", "N124": "C125 1.45, C123 1.45, Si112 1.75", "O132": "O133 1.28", "O134": "O133 1.32"}, "bader_charges_e": {"H102": 0.64, "N124": -1.39, "O132": -0.18, "O134": -0.32, "sum over the atoms from the gas": -0.37}, "moments_muB": {"cell": 0.0, "O134": -0.25, "N124": 0.2, "O133": -0.13, "O132": 0.11}, "gap_eV": {"r²SCAN+rVV10": 1.42, "HSE06-D3(BJ)": 2.46}, "dipole_e_Å": 0.56}, {"state": "the path's start", "is": "a minimum", "energy_eV": -0.4, "lengths_Å": {"Si112–O132": 3.78, "H113–O134": 2.16, "Si112–H113": 1.49}}, {"state": "the saddle", "is": "a saddle", "energy_eV": -0.21, "lengths_Å": {"Si112–O132": 3.52, "H113–O134": 1.37, "Si112–H113": 1.64}, "angles_deg": {"H113–Si112–O132": 39, "Si112–H113–O134": 167}, "imaginary_wavenumber_per_cm": 657, "bonded_neighbours_Å": {"Si112": "O104 1.62, H113 1.64, N115 1.70, N124 1.72", "H113": "Si112 1.64", "O132": "O133 1.27", "O134": "O133 1.40"}, "bader_charges_e": {"Si112": 3.0, "H113": -0.28, "O132": -0.18, "O134": -0.38, "sum over the atoms from the gas": -0.46}, "moments_muB": {"cell": 0.0, "O132": 0.47, "O133": 0.27, "O134": -0.25, "Si112": -0.15}, "gap_eV": {"r²SCAN+rVV10": 1.46, "HSE06-D3(BJ)": 2.39}, "dipole_e_Å": 0.63}, {"state": "the path's end", "is": "a minimum", "energy_eV": -3.82, "lengths_Å": {"Si112–O132": 1.68, "H113–O134": 0.99, "Si112–H113": 3.03}, "stiff_vibrations_per_cm": [1431, 3357], "bonded_neighbours_Å": {"Si112": "O104 1.62, O132 1.68, N115 1.68, N124 1.74", "H113": "O134 0.99", "O132": "O133 1.45, Si112 1.68", "O134": "H113 0.99, O133 1.43"}, "bader_charges_e": {"Si112": 3.26, "H113": 0.62, "O132": -0.83, "O134": -0.61, "sum over the atoms from the gas": -1.49}, "gap_eV": {"r²SCAN+rVV10": 4.03, "HSE06-D3(BJ)": 5.43}, "dipole_e_Å": 0.27}]}, "structures": {"about": "Positions in Å of the reacting groups and the atoms that hold them, with the vacuum along +z. The slab is periodic in its plane, so two bonded atoms may be printed a cell apart. The minima and saddles are r²SCAN+rVV10's.", "the path's start": "O104 4.89 11.61 14.19; Si112 4.50 11.48 15.76; H113 4.41 12.83 16.37; N115 5.76 10.55 16.48; N124 2.96 10.76 16.00; O132 5.39 15.14 15.41; O133 4.25 14.96 14.90; O134 3.31 14.58 15.73", "the saddle": "O104 4.87 11.57 14.16; Si112 4.37 11.72 15.69; H113 3.89 13.28 15.90; N115 5.70 11.31 16.68; N124 2.94 10.84 16.01; O132 5.61 15.01 15.49; O133 4.46 15.11 14.96; O134 3.45 14.57 15.77", "the path's end": "O104 4.83 11.43 14.08; Si112 4.54 11.17 15.65; H113 2.02 12.67 14.90; N115 5.88 10.45 16.38; N124 3.05 10.32 15.90; O132 4.34 12.68 16.35; O133 3.63 13.57 15.44; O134 2.22 13.33 15.60"}, "notes_on_the_results": {"doubts": ["In the adsorbed state ozone has already taken about 0.4 of an electron, and the surface has a moment, so the gas has begun to react."]}, "run_times": ["search for the lowest product with the learned potential PET-MAD and D3(BJ), 2 runs (134 to 141 atoms): 992 to 1,031 s each on 16 vCPUs (AMD EPYC).", "first guesses at the step's saddles with the learned potential PET-MAD and D3(BJ), 2 runs (134 to 141 atoms): 432 to 872 s each on 16 vCPUs (AMD EPYC, Intel Xeon).", "relaxations with a learned potential, and not DFT, 3 runs (131 to 134 atoms): 27 to 68 s each on one shared H100.", "checks of the proposed structures with the learned potential PET-MAD and D3(BJ), 3 runs (134 to 141 atoms): 36 to 468 s each on 8 vCPUs (AMD EPYC, Intel Xeon).", "r²SCAN+rVV10 relaxation in our DFT code, with the learned potential PET-MAD choosing the steps, 15 runs (112 to 134 atoms): 32 to 567 s each on 16 vCPUs (AMD EPYC).", "r²SCAN+rVV10 single point in our DFT code, with a search for lower electronic states, 18 runs (112 to 134 atoms): 43 to 401 s each on 16 vCPUs (AMD EPYC, Intel Xeon).", "r²SCAN+rVV10 relaxation of a molecule in our DFT code, with the learned potential PET-MAD choosing the steps, 3 runs (3 to 29 atoms): 18 to 55 s each on 8 vCPUs (AMD EPYC).", "r²SCAN+rVV10 single point of a molecule in our DFT code, with a search for lower electronic states, 3 runs (3 to 29 atoms): 31 to 55 s each on 8 vCPUs (AMD EPYC).", "search for the step's paths with the learned potential PET-MAD and D3(BJ) (134 atoms): 5,466 s on 16 vCPUs (Intel Xeon).", "searches for saddles and their ends with a learned potential, and not DFT, 3 runs (134 atoms): 14 to 52 s each on one shared H100.", "turning groups about their bonds, with no energies: 3 s on 4 vCPUs (AMD EPYC).", "r²SCAN+rVV10 search for saddles and their ends in our DFT code, with the learned potential PET-MAD choosing the steps (134 atoms): 38,500 s on 16 vCPUs (Intel Xeon).", "rev-vdW-DF2 single point in our DFT code, with a search for lower electronic states, 2 runs (131 to 134 atoms): 38 to 40 s each on 16 vCPUs (AMD EPYC).", "RPBE single point in our DFT code, with a search for lower electronic states, 2 runs (131 to 134 atoms): 29 to 71 s each on 16 vCPUs (AMD EPYC, Intel Xeon).", "HSE06-D3(BJ) single point in our DFT code, with a search for lower electronic states (134 atoms): 30 s on one H100.", "ωB97M-V single point in our DFT code, with a search for lower electronic states (134 atoms): 36 s on one H100.", "rev-vdW-DF2 single point of a molecule in our DFT code, with a search for lower electronic states (3 atoms): 19 s on 8 vCPUs (AMD EPYC).", "RPBE single point of a molecule in our DFT code, with a search for lower electronic states (3 atoms): 10 s on 8 vCPUs (AMD EPYC).", "HSE06-D3(BJ) single point of a molecule in our DFT code, with a search for lower electronic states (3 atoms): 12 s on 8 vCPUs (AMD EPYC).", "ωB97M-V single point of a molecule in our DFT code, with a search for lower electronic states (3 atoms): 31 s on 8 vCPUs (AMD EPYC).", "HSE06-D3(BJ) single point in our DFT code, with a search for lower electronic states (131 atoms): 17 s on one H200.", "ωB97M-V single point in our DFT code, with a search for lower electronic states (131 atoms): 30 s on one H200.", "rev-vdW-DF2 single points on 3 structures in our DFT code, with a search for lower electronic states (134 atoms): 442 s on 16 vCPUs (Intel Xeon).", "RPBE single points on 3 structures in our DFT code, with a search for lower electronic states (134 atoms): 161 s on 16 vCPUs (AMD EPYC).", "HSE06-D3(BJ) single points on 3 structures in our DFT code, with a search for lower electronic states (134 atoms): 44 s on one H100.", "ωB97M-V single points on 3 structures in our DFT code, with a search for lower electronic states (134 atoms): 110 s on one H100.", "r²SCAN+rVV10 force constants by finite differences in our DFT code, 4 runs (131 to 134 atoms): 449 to 2,231 s each on 16 vCPUs (AMD EPYC 9755, Intel Xeon, Intel Xeon 6975P-C).", "r²SCAN+rVV10 force constants by finite differences in our DFT code (3 atoms): 103 s on 8 vCPUs (AMD EPYC).", "single points of a molecule or a capped cluster in HSE06-D3(BJ), ωB97M-V, r²SCAN+rVV10, in a triple-zeta basis, in our DFT code, 2 runs (10 to 13 atoms): 5 to 7 s each on 8 vCPUs (AMD EPYC).", "CCSD(T) of a molecule or a capped cluster in a triple-zeta basis, with MP2 in a quadruple-zeta one, in our DFT code (10 atoms): 19 s on 8 vCPUs (AMD EPYC).", "CCSD(T) of a molecule or a capped cluster in a triple-zeta basis, with MP2 in a quadruple-zeta one, in our DFT code (13 atoms): 42 s on 16 vCPUs (Intel Xeon)."]}